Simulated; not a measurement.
{"series": "Responses to fields and strains: Fluorite oxides with 8 Ce on cation sites, in a cell of 32 formula units, stress-free", "what_changes": "the host", "about": "These values are gathered from the members' own records, and the series may have further members that aren't given here. A pair of members is compared in the methods that have both. The methods disagree on it if two put it in opposite orders, each by more than any stated margin, and it's otherwise too close to tell if one is within that margin. Signs are counted likewise. A percentage is null where the mean size is within the margin. Agreement between methods doesn't show that they're right.", "quantities": [{"quantity": "the polar phase's mean static permittivity", "methods_and_checks": ["DFT, for one domain at 0 K, from structures that the learned potential PET-MAD proposed. Each functional has its own relaxations. Against measurements, the static permittivity of stress-free cells in r²SCAN+rVV10 had errors of −31 to +145% (8 values) in HfO2 and its alloys and −11 to +27% (6 values) in ZrO2 and its alloys."], "members": [{"member": "Hf0.5Zr0.5O2", "note": "In LDA and HSE06 the polar cell lies 25 to 28% of the way from the pure phase to the tetragonal phase, so its piezoelectric constants can be far from an undistorted one's.", "r²SCAN+rVV10": 29.5, "r²SCAN": 30.1, "PBEsol": 31.4, "LDA": 31.0, "HSE06": 29.2}, {"member": "HfO2", "r²SCAN+rVV10": 27.0, "r²SCAN": 27.6, "PBEsol": 28.6, "LDA": 27.4, "HSE06": 26.8}, {"member": "ZrO2", "note": "In every method the polar cell lies 29 to 35% of the way from the pure phase to the tetragonal phase, so its piezoelectric constants can be far from an undistorted one's.", "r²SCAN+rVV10": 35.9, "r²SCAN": 35.1, "PBEsol": 41.4, "HSE06": 33.3}], "agreement": {"margin": 0.3, "all methods": {"on_each_member's_sign": {"agree": 3, "disagree": 0}, "on_each_pair's_order": {"agree": 3, "disagree": 0}}, "r²SCAN against r²SCAN+rVV10": {"on_each_member's_sign": {"agree": 3, "disagree": 0}, "on_each_pair's_order": {"agree": 3, "disagree": 0}, "mean_difference": 0.133, "mean_absolute_difference_as_percent_of_the_mean_size": 2.2, "mean_absolute_difference_in_changes_between_members_as_percent_of_their_mean_size": 15.7}, "PBEsol against r²SCAN+rVV10": {"on_each_member's_sign": {"agree": 3, "disagree": 0}, "on_each_pair's_order": {"agree": 3, "disagree": 0}, "mean_difference": 3.0, "mean_absolute_difference_as_percent_of_the_mean_size": 9.7, "mean_absolute_difference_in_changes_between_members_as_percent_of_their_mean_size": 43.8}, "HSE06 against r²SCAN+rVV10": {"on_each_member's_sign": {"agree": 3, "disagree": 0}, "on_each_pair's_order": {"agree": 3, "disagree": 0}, "mean_difference": -1.03, "mean_absolute_difference_as_percent_of_the_mean_size": 3.4, "mean_absolute_difference_in_changes_between_members_as_percent_of_their_mean_size": 27.0}, "LDA against r²SCAN+rVV10": {"on_each_member's_sign": {"agree": 2, "disagree": 0}, "on_each_pair's_order": {"agree": 1, "disagree": 0}, "mean_difference": 0.95, "mean_absolute_difference_as_percent_of_the_mean_size": 3.4, "mean_absolute_difference_in_changes_between_members_as_percent_of_their_mean_size": 44.0}}}, {"quantity": "the polar phase's e33, in C/m²", "methods_and_checks": ["DFT, for one domain at 0 K, from structures that the learned potential PET-MAD proposed. Each functional has its own relaxations. Signs are for an axis along the polarisation, as counted from the fluorite structure. This quantity wasn't checked against measurements in HfO2 or ZrO2."], "members": [{"member": "Hf0.5Zr0.5O2", "note": "In LDA and HSE06 the polar cell lies 25 to 28% of the way from the pure phase to the tetragonal phase, so its piezoelectric constants can be far from an undistorted one's.", "r²SCAN+rVV10": -1.3, "r²SCAN": -1.07, "PBEsol": -0.85, "LDA": -0.63, "HSE06": -0.96}, {"member": "HfO2", "r²SCAN+rVV10": -1.46, "r²SCAN": -1.23, "PBEsol": -1.08, "LDA": -1.06, "HSE06": -1.16}, {"member": "ZrO2", "note": "In every method the polar cell lies 29 to 35% of the way from the pure phase to the tetragonal phase, so its piezoelectric constants can be far from an undistorted one's.", "r²SCAN+rVV10": -0.94, "r²SCAN": -0.75, "PBEsol": 0.3, "HSE06": -0.56}], "agreement": {"margin": 0.015, "all methods": {"on_each_member's_sign": {"agree": 2, "disagree": 1}, "on_each_pair's_order": {"agree": 3, "disagree": 0}}, "r²SCAN against r²SCAN+rVV10": {"on_each_member's_sign": {"agree": 3, "disagree": 0}, "on_each_pair's_order": {"agree": 3, "disagree": 0}, "mean_difference": 0.217, "mean_absolute_difference_as_percent_of_the_mean_size": 17.6, "mean_absolute_difference_in_changes_between_members_as_percent_of_their_mean_size": 7.7}, "PBEsol against r²SCAN+rVV10": {"on_each_member's_sign": {"agree": 2, "disagree": 1}, "on_each_pair's_order": {"agree": 3, "disagree": 0}, "mean_difference": 0.69, "mean_absolute_difference_as_percent_of_the_mean_size": 55.9, "mean_absolute_difference_in_changes_between_members_as_percent_of_their_mean_size": 165.4}, "HSE06 against r²SCAN+rVV10": {"on_each_member's_sign": {"agree": 3, "disagree": 0}, "on_each_pair's_order": {"agree": 3, "disagree": 0}, "mean_difference": 0.34, "mean_absolute_difference_as_percent_of_the_mean_size": 27.6, "mean_absolute_difference_in_changes_between_members_as_percent_of_their_mean_size": 15.4}, "LDA against r²SCAN+rVV10": {"on_each_member's_sign": {"agree": 2, "disagree": 0}, "on_each_pair's_order": {"agree": 1, "disagree": 0}, "mean_difference": 0.535, "mean_absolute_difference_as_percent_of_the_mean_size": 38.8, "mean_absolute_difference_in_changes_between_members_as_percent_of_their_mean_size": 168.8}}}, {"quantity": "the polar phase's d33 with its plane clamped, in pm/V", "methods_and_checks": ["DFT, for one domain at 0 K, from structures that the learned potential PET-MAD proposed. Each functional has its own relaxations. Signs are for an axis along the polarisation, as counted from the fluorite structure. This quantity wasn't checked against measurements in HfO2 or ZrO2."], "members": [{"member": "Hf0.5Zr0.5O2", "note": "In LDA and HSE06 the polar cell lies 25 to 28% of the way from the pure phase to the tetragonal phase, so its piezoelectric constants can be far from an undistorted one's.", "r²SCAN+rVV10": -3.45, "r²SCAN": -2.85, "PBEsol": -2.29, "LDA": -1.62, "HSE06": -2.41}, {"member": "HfO2", "r²SCAN+rVV10": -3.85, "r²SCAN": -3.26, "PBEsol": -2.9, "LDA": -2.69, "HSE06": -2.92}, {"member": "ZrO2", "note": "In every method the polar cell lies 29 to 35% of the way from the pure phase to the tetragonal phase, so its piezoelectric constants can be far from an undistorted one's.", "r²SCAN+rVV10": -2.52, "r²SCAN": -2.02, "PBEsol": 0.74, "HSE06": -1.43}], "agreement": {"margin": 0.05, "all methods": {"on_each_member's_sign": {"agree": 2, "disagree": 1}, "on_each_pair's_order": {"agree": 3, "disagree": 0}}, "r²SCAN against r²SCAN+rVV10": {"on_each_member's_sign": {"agree": 3, "disagree": 0}, "on_each_pair's_order": {"agree": 3, "disagree": 0}, "mean_difference": 0.563, "mean_absolute_difference_as_percent_of_the_mean_size": 17.2, "mean_absolute_difference_in_changes_between_members_as_percent_of_their_mean_size": 7.5}, "PBEsol against r²SCAN+rVV10": {"on_each_member's_sign": {"agree": 2, "disagree": 1}, "on_each_pair's_order": {"agree": 3, "disagree": 0}, "mean_difference": 1.79, "mean_absolute_difference_as_percent_of_the_mean_size": 54.7, "mean_absolute_difference_in_changes_between_members_as_percent_of_their_mean_size": 173.7}, "HSE06 against r²SCAN+rVV10": {"on_each_member's_sign": {"agree": 3, "disagree": 0}, "on_each_pair's_order": {"agree": 3, "disagree": 0}, "mean_difference": 1.02, "mean_absolute_difference_as_percent_of_the_mean_size": 31.2, "mean_absolute_difference_in_changes_between_members_as_percent_of_their_mean_size": 12.0}, "LDA against r²SCAN+rVV10": {"on_each_member's_sign": {"agree": 2, "disagree": 0}, "on_each_pair's_order": {"agree": 1, "disagree": 0}, "mean_difference": 1.5, "mean_absolute_difference_as_percent_of_the_mean_size": 41.0, "mean_absolute_difference_in_changes_between_members_as_percent_of_their_mean_size": 167.5}}}, {"quantity": "the tetragonal phase's mean static permittivity", "methods_and_checks": ["DFT, for one domain at 0 K, from structures that the learned potential PET-MAD proposed. Each functional has its own relaxations. Against measurements, the static permittivity of stress-free cells in r²SCAN+rVV10 had errors of −31 to +145% (8 values) in HfO2 and its alloys and −11 to +27% (6 values) in ZrO2 and its alloys."], "members": [{"member": "Hf0.5Zr0.5O2", "note": "In r²SCAN+rVV10, r²SCAN and HSE06 the tetragonal cell has distorted with the cell's own period, and only 50 to 79% of the Hf and Zr that could have eight bonds keep them. That can halve its permittivity. The other methods are in a less distorted form.", "r²SCAN+rVV10": 50.7, "r²SCAN": 44.9, "PBEsol": 54.5, "LDA": 41.1, "HSE06": 44.9}, {"member": "HfO2", "note": "In r²SCAN+rVV10, r²SCAN, PBEsol and HSE06 the tetragonal cell has distorted with the cell's own period, and only 33 to 62% of the Hf and Zr that could have eight bonds keep them. That can halve its permittivity. The other methods are in a less distorted form. In r²SCAN+rVV10 the tetragonal cell would deform if it were wholly free, so its permittivity is only that of a held cell. The other methods weren't tested for that. The tetragonal phase's ions don't respond linearly to fields of ±1 MV/cm in r²SCAN+rVV10, so its linear values may hold only for much smaller ones.", "PBEsol": 66.2, "LDA": 48.4, "HSE06": 44.5}, {"member": "ZrO2", "r²SCAN+rVV10": 44.3, "r²SCAN": 51.1, "PBEsol": 45.6, "LDA": 37.3, "HSE06": 49.9}]}]}